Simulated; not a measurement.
{"material": "P-6m2 WC(10-10) on R3m NiS(11-20)", "family": "joints between two conductors", "design": {"substrate": "NiS", "film": "WC", "fit": 1}, "method": "One abrupt interface between two stoichiometric slabs in vacuum, at 0 K, with the film strained to the substrate. Indices are on the axes of each space group's standard setting. Each crystal was relaxed beforehand in r²SCAN+rVV10 in VASP. The learned potential PET-MAD ranked its faces and endings, and with D3 chose the arrangement, and but for magnetic metals and some other magnets set the film's thinning and inner displacements and each slab's far face, which DFT holds as they are. r²SCAN+rVV10 in our DFT code (PAW, 480 eV, dipole correction) relaxed up to 6 Å on each side of the interface, and the same atoms of each slab alone, for up to three pairs of endings. The values are those of the pair whose joined cell has the lowest energy in that DFT, once their unlike far faces are allowed for. The joined cells have the same atoms, and what one far face costs more than another is taken from single points of the same method, on slabs as wide as one repeat of the ending, which have those far faces, as the potential relaxed them, under the same top.", "check_against_measurements": {"summary": "The works were compared with published values for 30 pairs. The 6 pairs of solid elements, whose values rest on estimated surface energies, were 0.27 J/m² off (root mean square), but the 24 of a metal on a carbide, nitride or boride, mostly measured as liquid drops and then raised by 28% (the median by which the solid metals' calculated surface energies exceed their liquids' measured surface tensions), were 1.3 J/m² too high on average, and their differences hardly beat predicting none (1.15 against 1.26 J/m²). The work functions of 41 faces, nearly all of elements, were 0.31 eV off, and 0.11 eV too low on average. Works between other compounds, and the distance, are unchecked. About a fifth of the library was added after this comparison: most of its magnets, ordered alloys and semimetals, every crystal of over 24 atoms, and those with Pr, Nd or a noble gas.", "properties": {"work of separation": {"bar": "missed, with an error in a change of 1.18 J/m², against a bar of 0.45 and 1.44 for predicting no change", "least_change_taken_as_resolved": "1.45 J/m²"}, "contact potential": {"bar": "missed, with an error in a change of 0.41 eV, against a bar of 0.30 and 0.82 for predicting no change", "least_change_taken_as_resolved": "0.45 eV"}}}, "warnings": ["Nothing tests how far the two crystals would react in time, or whether this interface could be grown. Other faces, endings or oxygen contents can give very different values."], "caution": "Some of these results are doubtful; see the notes after them.", "substrate": {"formula": "NiS", "space_group": "R3m", "lattice_lengths_A": [9.471, 9.471, 3.118], "face": "(11-20)", "cells_in_the_ending": 1, "outer_planes_before_relaxing": "NiS, Ni at 1.2 Å, S at 1.6 Å", "on_the_relaxed_bare_face": "each element's outermost atom lies at a depth of 0.0 Å for S and 0.8 Å for Ni", "bare_work_function_eV": 5.36}, "film": {"formula": "WC", "space_group": "P-6m2", "lattice_lengths_A": [2.905, 2.905, 2.833], "face": "(10-10)", "cells_in_the_ending": 1, "outer_planes_before_relaxing": "C, W at 0.8 Å, C at 2.5 Å", "on_the_relaxed_bare_face": "each element's outermost atom lies at a depth of 0.0 Å for C and 0.6 Å for W", "note": "The lattice lengths are the unstrained crystal's, and the bare levels the strained film's.", "bare_work_function_eV": 5.44}, "fit": "6 cells of WC(10-10) on 3 of NiS(11-20), in 51.1 Å² and 114 atoms; the film is strained by +4.4% and −0.8% in the plane and −1.1% along its normal", "values": {"work_of_separation_J_per_m2": 2.44, "shortest_distance_across_A": 1.77, "contact_potential_eV": 0.07}, "standard_errors": {}, "definitions": {"work_of_separation_J_per_m2": "The energy to part the interface into two relaxed slabs, with the film still strained.", "shortest_distance_across_A": "The shortest distance between an atom of the substrate and one of the film.", "contact_potential_eV": "The film's work function less the substrate's, on the bare faces that join."}, "search": ["the learned potential PET-MAD, with D3's dispersion, relaxed 30 placings of 3 pairs of endings, and has a work of separation of 1.98 J/m² for this one", "NiS ends, before relaxing and in one cell of its face, in NiS, Ni at 1.2 Å, S at 1.6 Å", "WC ends, before relaxing and in one cell of its face, in C, W at 0.8 Å, C at 2.5 Å"], "other_endings": ["in the same DFT with NiS ending in Ni, S at 0.3 Å, S at 1.9 Å, Ni at 2.2 Å, which ranks 0.21 J/m² behind: contact potential −0.22 eV and work of separation 2.41 J/m², with a bare work function of 5.66 eV for NiS and C–S nearest across (its joined cell's furthest atom, of Ni, moved 0.97 Å; less sure, for a rearranged bare slab)", "in the same DFT with NiS ending in S, Ni at 0.3 Å, NiS at 1.6 Å, Ni at 2.8 Å, which ranks 0.29 J/m² behind: contact potential −0.09 eV and work of separation 2.16 J/m², with a bare work function of 5.53 eV for NiS and C–S nearest across (its joined cell's furthest atom, of S, moved 0.54 Å)"], "bonding": "shortest distance across 1.77 Å (C–S, the film's atom first); contacts within 1.17 times their covalent radii and 0.7 Å of both atoms' shortest: C–S 5.9 per nm² at 1.77–1.80 Å, C–Ni 7.8 per nm² at 1.92–2.22 Å, W–Ni 2.0 per nm² at 2.60 Å", "structure": {"cell_A": [[2.078, 5.468, 0.0], [-7.274, 5.468, 0.0], [0.0, 0.0, 38.4]], "symbols": "Ni S S Ni Ni S Ni S S Ni Ni S Ni S S Ni Ni S Ni S S Ni Ni S Ni S S Ni Ni S Ni S S Ni Ni S Ni S S Ni Ni S Ni S S Ni Ni S Ni S S Ni Ni S W C W C W C W C W C W C W C W C W C W C W C W C W C W C W C W C W C W C W C W C W C W C W C W C W C W C W C W C W C W C", "substrate_atoms": 54, "positions_from_the_learned_potential_A": [[-3.98, 7.78, 7.38], [-5.51, 9.09, 6.72], [-2.46, 6.43, 8.28], [-4.29, 4.64, 8.69], [-4.1, 6.89, 9.94], [-3.79, 9.09, 9.97], [-4.2, 4.76, 11.19], [-2.67, 6.39, 11.54], [-4.75, 9.12, 13.08], [-3.12, 7.48, 13.43], [-5.17, 4.16, 14.7], [-1.65, 6.37, 14.67], [-3.18, 7.45, 15.92], [-4.74, 9.15, 16.25], [-2.79, 6.19, 17.79], [-4.29, 4.65, 18.33], [-4.32, 6.87, 19.33], [-3.99, 9.05, 19.24], [0.18, 2.31, 7.38], [-1.35, 3.63, 6.72], [-5.58, 6.43, 8.28], [-5.33, 10.11, 8.69], [0.06, 1.43, 9.94], [0.36, 3.63, 9.97], [-5.24, 10.23, 11.19], [-5.79, 6.39, 11.54], [-0.59, 3.65, 13.08], [-6.24, 7.48, 13.43], [1.05, 4.19, 14.66], [-4.75, 6.36, 14.67], [-6.23, 7.51, 15.91], [-0.55, 3.8, 16.21], [-5.83, 6.36, 17.79], [-5.37, 10.44, 18.28], [0.27, 1.72, 19.51], [0.29, 3.98, 19.35], [-2.94, 2.31, 7.38], [-4.47, 3.63, 6.72], [0.65, 6.43, 8.28], [-1.17, 4.64, 8.69], [-0.98, 6.89, 9.94], [-2.75, 3.63, 9.97], [-1.08, 4.76, 11.19], [0.45, 6.39, 11.54], [-3.71, 3.65, 13.08], [-2.08, 2.01, 13.43], [-2.12, 4.17, 14.66], [-0.59, 0.93, 14.71], [-2.01, 2.06, 16.0], [-3.72, 3.54, 16.35], [-1.51, 1.27, 18.04], [-0.84, 5.17, 17.89], [-1.79, 6.82, 19.62], [-2.91, 3.37, 19.46], [-6.12, 8.34, 31.68], [0.28, 4.69, 30.98], [-5.6, 9.71, 29.29], [-0.24, 3.33, 28.44], [-6.12, 8.34, 26.78], [0.29, 4.7, 25.95], [-5.6, 9.7, 24.29], [-0.24, 3.33, 23.48], [-6.14, 8.31, 21.81], [0.27, 4.64, 21.01], [-7.16, 5.6, 31.68], [-0.75, 1.96, 30.98], [-6.64, 6.97, 29.29], [0.8, 6.06, 28.44], [-7.16, 5.61, 26.78], [-0.75, 1.96, 25.95], [-6.64, 6.97, 24.29], [0.82, 6.04, 23.49], [-7.16, 5.63, 21.78], [-0.75, 1.93, 21.13], [-0.58, 6.52, 31.68], [-3.53, 2.87, 30.98], [-2.14, 2.42, 29.29], [-1.97, 6.97, 28.44], [-0.58, 6.52, 26.78], [-3.52, 2.87, 25.95], [-2.14, 2.42, 24.29], [-1.96, 6.98, 23.49], [-0.58, 6.49, 21.84], [-3.53, 2.85, 21.05], [-1.62, 3.78, 31.68], [-2.49, 5.61, 30.98], [-1.1, 5.15, 29.29], [-3.01, 4.24, 28.44], [-1.62, 3.78, 26.78], [-2.48, 5.61, 25.95], [-1.1, 5.15, 24.29], [-3.01, 4.24, 23.45], [-1.66, 3.77, 21.78], [-2.41, 5.66, 21.08], [-3.35, 7.43, 31.68], [-4.22, 9.25, 30.98], [-2.83, 8.8, 29.29], [-4.74, 7.89, 28.44], [-3.35, 7.43, 26.78], [-4.22, 9.25, 25.95], [-2.83, 8.8, 24.28], [-4.74, 7.89, 23.47], [-3.37, 7.41, 21.8], [-4.18, 9.28, 20.99], [-4.39, 4.69, 31.68], [-5.26, 6.52, 30.98], [-3.87, 6.06, 29.29], [-5.78, 5.15, 28.44], [-4.39, 4.7, 26.78], [-5.25, 6.52, 25.95], [-3.87, 6.06, 24.28], [-5.76, 5.15, 23.44], [-4.39, 4.74, 21.76], [-5.26, 6.55, 21.03]], "relaxed_positions_A": [[-3.98, 7.78, 7.38], [-5.51, 9.09, 6.72], [-2.46, 6.43, 8.28], [-4.29, 4.64, 8.69], [-4.1, 6.89, 9.94], [-3.79, 9.09, 9.97], [-4.2, 4.76, 11.19], [-2.67, 6.39, 11.54], [-4.75, 9.12, 13.08], [-3.12, 7.48, 13.43], [-5.2, 4.16, 14.69], [-1.65, 6.36, 14.67], [-3.18, 7.45, 15.93], [-4.76, 9.15, 16.26], [-2.77, 6.17, 17.75], [-4.3, 4.66, 18.3], [-4.27, 6.84, 19.3], [-3.96, 9.04, 19.24], [0.18, 2.31, 7.38], [-1.35, 3.63, 6.72], [-5.58, 6.43, 8.28], [-5.33, 10.11, 8.69], [0.06, 1.43, 9.94], [0.36, 3.63, 9.97], [-5.24, 10.23, 11.19], [-5.79, 6.39, 11.54], [-0.59, 3.65, 13.08], [-6.24, 7.48, 13.43], [1.03, 4.18, 14.66], [-4.76, 6.35, 14.67], [-6.25, 7.51, 15.91], [-0.57, 3.72, 16.23], [-5.83, 6.36, 17.78], [-5.36, 10.43, 18.27], [0.34, 1.66, 19.5], [0.32, 3.95, 19.36], [-2.94, 2.31, 7.38], [-4.47, 3.63, 6.72], [0.65, 6.43, 8.28], [-1.17, 4.64, 8.69], [-0.98, 6.89, 9.94], [-2.75, 3.63, 9.97], [-1.08, 4.76, 11.19], [0.45, 6.39, 11.54], [-3.71, 3.65, 13.08], [-2.08, 2.01, 13.43], [-2.11, 4.16, 14.66], [-0.62, 0.91, 14.72], [-2.08, 2.04, 16.0], [-3.74, 3.56, 16.32], [-1.6, 1.22, 18.09], [-0.86, 5.05, 17.91], [-1.66, 6.76, 19.54], [-2.94, 3.38, 19.43], [-6.0, 8.32, 31.68], [0.41, 4.68, 30.98], [-5.48, 9.69, 29.28], [-0.11, 3.31, 28.44], [-6.0, 8.32, 26.78], [0.41, 4.68, 25.95], [-5.47, 9.69, 24.29], [-0.11, 3.31, 23.46], [-6.01, 8.3, 21.83], [0.4, 4.61, 21.01], [-7.04, 5.59, 31.68], [-0.63, 1.94, 30.98], [-6.52, 6.96, 29.28], [0.93, 6.04, 28.44], [-7.03, 5.59, 26.78], [-0.62, 1.94, 25.95], [-6.51, 6.95, 24.29], [0.95, 6.03, 23.47], [-7.04, 5.61, 21.79], [-0.62, 1.92, 21.15], [-0.45, 6.5, 31.68], [-3.4, 2.85, 30.98], [-2.01, 2.4, 29.28], [-1.84, 6.96, 28.44], [-0.45, 6.5, 26.78], [-3.4, 2.85, 25.95], [-2.01, 2.4, 24.29], [-1.84, 6.96, 23.47], [-0.45, 6.48, 21.82], [-3.39, 2.85, 21.08], [-1.49, 3.76, 31.68], [-2.36, 5.59, 30.98], [-0.97, 5.13, 29.28], [-2.88, 4.22, 28.44], [-1.49, 3.77, 26.78], [-2.36, 5.59, 25.95], [-0.97, 5.14, 24.29], [-2.88, 4.23, 23.44], [-1.51, 3.76, 21.8], [-2.29, 5.64, 21.09], [-3.22, 7.41, 31.68], [-4.09, 9.23, 30.98], [-2.7, 8.78, 29.28], [-4.61, 7.87, 28.44], [-3.22, 7.41, 26.78], [-4.09, 9.23, 25.95], [-2.7, 8.78, 24.28], [-4.61, 7.87, 23.45], [-3.23, 7.39, 21.8], [-4.06, 9.25, 20.99], [-4.26, 4.67, 31.68], [-5.13, 6.5, 30.98], [-3.74, 6.04, 29.28], [-5.65, 5.13, 28.44], [-4.26, 4.68, 26.78], [-5.13, 6.5, 25.95], [-3.74, 6.05, 24.28], [-5.63, 5.14, 23.42], [-4.26, 4.71, 21.76], [-5.15, 6.54, 21.05]], "largest_force_eV_per_A": 0.032}, "notes_on_the_results": {"warnings": ["The comparison with measurements ranked the pairs of endings by their works of separation less the learned potential's costs of cutting their faces, and wasn't repeated with this ranking."]}, "run_times": ["structure search with the learned potential PET-MAD and D3 (114 atoms): 273 s on 16 vCPUs (AMD EPYC).", "r²SCAN+rVV10 relaxation of a slab in our DFT code, 7 runs (54 to 114 atoms): 54 to 378 s each on 16 vCPUs (AMD EPYC, Intel Xeon).", "r²SCAN+rVV10 single point of a slab in our DFT code, 7 runs (54 to 114 atoms): 44 to 443 s each on 16 vCPUs (AMD EPYC, Intel Xeon).", "r²SCAN+rVV10 single points of two or three slabs that differ in their far faces, for the ranking, in our DFT code, 2 runs (18 to 24 atoms): 62 to 122 s each on 16 vCPUs (Intel Xeon)."]}